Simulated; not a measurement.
{"material": "ZrO2 with La on 6.25% of the cation sites and compensating vacancies on 1.56% of the O sites, as a (001) film at 0% biaxial strain", "series": ["Fluorite oxides with 2 La on cation sites and 1 anion vacancy, in a cell of 32 formula units, as a (001) film at 0% strain: the host changes", "ZrO2 with 2 X on cation sites and 1 anion vacancy, in a cell of 32 formula units, as a (001) film at 0% strain: the element X changes", "ZrO2 with 2n La on cation sites and n anion vacancies, in a cell of 32 formula units, as a (001) film at 0% strain: the number n changes", "ZrO2 with 2 La on cation sites and 1 anion vacancy, in a cell of 32 formula units, as a (001) film: the strain changes"], "method": "Plane-wave PAW DFT in our DFT code, with static nuclei, in a neutral periodic cell of 32 formula units, Zr30La2O63. Structures were searched with the learned potential PET-MAD, which also proposed the steps, and relaxed on r²SCAN+rVV10's forces at the k-point (¼, ¼, ¼). Values in r²SCAN, PBEsol and LDA are each relaxed again in that functional, on its own lattice, and HSE06's are single points on the r²SCAN+rVV10 structures. Energies, gaps and charges are taken on four k-points that include Γ, after a search for lower electronic states, which also tries spin in the main method, and in the others if the gap is narrow. A gap is between the last filled and the first empty level there, a defect's included. The smooth cutoff is centred at 570 eV, or 510 eV in HSE06. The film is a bulk cell with no surfaces, whose plane is held at this strain from the same composition's stress-free polar phase (positive is tensile). It can stretch and shear out of that plane. The polar phase's long axis is a, its polar and spacer layers alternate along b, and its polar axis is c. Space groups are those of the pure oxides. Each phase was tested for a plateau by relaxing its atoms further, towards 0.001 eV/Å, and then its cell if they moved, and any fall of over 0.5 meV per formula unit was kept. The cations are in one fixed quasi-random arrangement. Coordinations are Hoppe's effective ones, with their weighted bond lengths. PET-MAD tried each compensating vacancy or guest anion on each site in turn, separately in each stress-free phase. The search for the tetragonal phase leans against forms in which Hf and Zr lose their eighth bond, and of two searches for a sevenfold phase, one that keeps it whole is preferred to one that half collapses. Each rival phase is clamped to the same plane, in the lowest of the orientations that fit it best. The polar phase has the film's named orientation, and is listed again in its own lowest one, which is the fair match for its rivals. Lattices are in the first one's axes. The orientations that are tried follow the pure phase's shape and symmetry, so with dopants or vacancies an untried one can lie lower. The other methods keep the main one's orientations, which needn't be their lowest, as the functionals differ in how far they favour a denser one. A phase that wasn't found may last in an orientation that fits less well. Two cells' levels are lined up by the mean electrostatic potential at their O atoms. There is no vibrational, surface or interface energy.", "known_errors": ["The checks against measurements give mean differences, for r²SCAN+rVV10 unless another method is named. Our marks were set beforehand. A value's is in brackets, and changes between compositions or stresses have to be within 50% of their size, with 80% going the right way.", "The polar phase's lattice constants, against measured ones of HfO2 with Ce, Y or Zr and of ZrO2: 0.6% off on 16 values (mark 1%). This met our marks.", "The HSE06 gap, against a film of Hf0.5Zr0.5O2: 6% too high on 1 value (mark 10%). This met our marks.", "The tetragonal phase's energy over the monoclinic's at 0 K, against the heats of that change in hot HfO2 and ZrO2: 28% too high on 2 values (mark 30%); the change is 98% off. This missed our marks.", "Whether the dopants with which one lab found a high remanent polarisation (Y, La, Sr, Ba, Nd, Sm and Er) favour polar over monoclinic HfO2, at 6.25%, more than those with a low one (Al, Ga, In, Mg, Co and Ni): 42 of 42 pairs go the right way. This met our marks. The order within either group wasn't tested.", "Which way HfO2's phases move with more Y, Sr, Ba, Mg or Ce, against experiment: 5 of 6 go the right way. This met our marks. The wrong one is Mg's.", "Other dopants weren't checked, nor the effects of vacancies or strain.", "VASP's r²SCAN+rVV10 differs by 6% on 23 energies (of 36 meV per formula unit on average).", "In undoped crystals, on 33 energies (of 47 meV per formula unit on average), the differences from the RPA are 6% for r²SCAN+rVV10, 33% for r²SCAN, 13% for PBEsol, 35% for LDA and 50% for HSE06.", "A doped cell's stress-free phases are searched twice, the second time harder. So a lower form may remain.", "Another quasi-random arrangement of the dopants changed 84 energies between phases by 24% on average, and 28 meV per formula unit at most."], "energy_over_the_polar_phase_meV_per_formula_unit": {"monoclinic (P2₁/c)": {"r²SCAN+rVV10": -6.7, "r²SCAN": -18.3, "PBEsol": -22.1, "LDA": -10.5, "HSE06": -26.7, "methods_agree_on_the_sign": "yes"}, "antipolar orthorhombic (Pbca)": {"r²SCAN+rVV10": -5.2, "r²SCAN": -1.1, "PBEsol": -3.1, "LDA": -5.4, "HSE06": 1.5, "methods_agree_on_the_sign": "too close to tell"}, "tetragonal (P4₂/nmc)": {"r²SCAN+rVV10": 6.2, "r²SCAN": 8.3, "PBEsol": 6.4, "LDA": -4.2, "HSE06": 8.9, "methods_agree_on_the_sign": "no"}, "best-oriented polar": {"r²SCAN+rVV10": 0.0, "r²SCAN": 0.0, "PBEsol": 0.0, "LDA": 0.0, "HSE06": 0.0, "methods_agree_on_the_sign": "too close to tell"}}, "lowest_of_these": {"r²SCAN+rVV10": "monoclinic or antipolar (within 2 meV)", "r²SCAN": "monoclinic", "PBEsol": "monoclinic", "LDA": "monoclinic", "HSE06": "monoclinic"}, "changes": {"from": "ZrO2 with La on 6.25% of the cation sites and compensating vacancies on 1.56% of the O sites, stress-free", "the monoclinic (P2₁/c) phase's energy over that of the polar phase in the film's named orientation, in meV per formula unit": {"r²SCAN+rVV10": 3.0, "r²SCAN": 5.3, "PBEsol": 4.4, "LDA": 3.2, "HSE06": 6.9, "methods_agree_on_the_sign": "yes"}, "the antipolar orthorhombic (Pbca) phase's energy over that of the polar phase in the film's named orientation, in meV per formula unit": {"r²SCAN+rVV10": 0.9, "r²SCAN": 1.3, "PBEsol": 0.9, "LDA": 0.7, "HSE06": 1.4, "methods_agree_on_the_sign": "too close to tell"}, "the tetragonal (P4₂/nmc) phase's energy over that of the polar phase in the film's named orientation, in meV per formula unit": {"r²SCAN+rVV10": 5.9, "r²SCAN": 4.2, "PBEsol": 6.8, "LDA": 11.8, "HSE06": 4.8, "methods_agree_on_the_sign": "yes"}, "the polar phase's gap, in eV": {"r²SCAN+rVV10": 0.0, "r²SCAN": 0.0, "PBEsol": -0.01, "LDA": -0.01, "HSE06": -0.01, "methods_agree_on_the_sign": "too close to tell"}, "the polar phase's last filled and first empty levels, in eV": {"HSE06": [0.0, 0.0]}}, "phases": {"polar orthorhombic (Pca2₁)": {"search": "PET-MAD relaxed 17 starts, of which 17 kept this phase, and r²SCAN+rVV10 refined 1.", "r²SCAN+rVV10": {"a_b_c_A": [5.3, 5.087, 5.129], "angles_deg": [89.8, 89.9, 90.0], "volume_per_cation_site_A3": 34.57, "by_element": {"La": {"coordination": 6.6, "bond_A": 2.396, "bader_charge_e": 2.14}, "Zr": {"coordination": 6.6, "bond_A": 2.144, "bader_charge_e": 2.68}, "O": {"coordination": 3.3, "bond_A": 2.149, "bader_charge_e": -1.35}}, "mean_anion_shifts_from_fluorite_A": {"tetragonal_along_a": 0.352, "polar_along_c": 0.275, "antipolar_along_c": 0.271}, "mean_stress_in_the_plane_GPa": 0.0, "rms_shift_from_the_pure_phase_A": 0.13}, "r²SCAN": {"a_b_c_A": [5.317, 5.099, 5.144], "angles_deg": [89.7, 89.9, 90.0]}, "PBEsol": {"a_b_c_A": [5.284, 5.076, 5.117], "angles_deg": [89.7, 89.9, 90.0]}, "LDA": {"a_b_c_A": [5.239, 5.041, 5.077], "angles_deg": [89.8, 89.9, 90.0]}, "gap_eV": {"r²SCAN+rVV10": 3.84, "r²SCAN": 3.88, "PBEsol": 3.39, "LDA": 3.37, "HSE06": 4.9}, "lowest_sites_found": [{"what": "anion vacancy", "bonded_sites": ["La", "Zr", "Zr"], "nearest_dopant_A": 2.0}]}, "monoclinic (P2₁/c)": {"search": "PET-MAD relaxed 18 starts, of which 18 kept this phase, and r²SCAN+rVV10 refined 2.", "r²SCAN+rVV10": {"a_b_c_A": [5.3, 5.087, 5.291], "angles_deg": [98.1, 90.1, 90.0], "volume_per_cation_site_A3": 35.31, "by_element": {"La": {"coordination": 6.1, "bond_A": 2.365, "bader_charge_e": 2.13}, "Zr": {"coordination": 6.6, "bond_A": 2.141, "bader_charge_e": 2.67}, "O": {"coordination": 3.3, "bond_A": 2.146, "bader_charge_e": -1.34}}, "mean_stress_in_the_plane_GPa": -0.8}, "r²SCAN": {"a_b_c_A": [5.317, 5.099, 5.328], "angles_deg": [98.3, 90.1, 90.0]}, "PBEsol": {"a_b_c_A": [5.284, 5.076, 5.302], "angles_deg": [98.5, 90.0, 90.0]}, "LDA": {"a_b_c_A": [5.239, 5.041, 5.246], "angles_deg": [98.4, 90.1, 90.0]}, "gap_eV": {"r²SCAN+rVV10": 3.99, "r²SCAN": 4.02, "PBEsol": 3.52, "LDA": 3.48, "HSE06": 5.04}, "last_filled_and_first_empty_levels'_shifts_from_the_polar_phase_eV": {"HSE06": [-0.07, 0.07]}, "lowest_sites_found": [{"what": "anion vacancy", "bonded_sites": ["La", "Zr", "Zr"], "nearest_dopant_A": 2.1}]}, "antipolar orthorhombic (Pbca)": {"search": "PET-MAD relaxed 18 starts, of which 18 kept this phase, and r²SCAN+rVV10 refined 2.", "r²SCAN+rVV10": {"a_b_c_A": [5.3, 5.087, 5.115], "angles_deg": [90.3, 90.2, 90.0], "volume_per_cation_site_A3": 34.47, "by_element": {"La": {"coordination": 6.6, "bond_A": 2.396, "bader_charge_e": 2.14}, "Zr": {"coordination": 6.7, "bond_A": 2.151, "bader_charge_e": 2.68}, "O": {"coordination": 3.4, "bond_A": 2.155, "bader_charge_e": -1.35}}, "mean_stress_in_the_plane_GPa": 1.5}, "r²SCAN": {"a_b_c_A": [5.317, 5.099, 5.129], "angles_deg": [90.3, 90.2, 90.0]}, "PBEsol": {"a_b_c_A": [5.284, 5.076, 5.103], "angles_deg": [90.3, 90.2, 90.0]}, "LDA": {"a_b_c_A": [5.239, 5.041, 5.063], "angles_deg": [90.4, 90.2, 90.0]}, "gap_eV": {"r²SCAN+rVV10": 3.95, "r²SCAN": 4.0, "PBEsol": 3.49, "LDA": 3.46, "HSE06": 5.01}, "last_filled_and_first_empty_levels'_shifts_from_the_polar_phase_eV": {"HSE06": [-0.06, 0.05]}, "lowest_sites_found": [{"what": "anion vacancy", "bonded_sites": ["La", "Zr", "Zr"], "nearest_dopant_A": 2.0}]}, "tetragonal (P4₂/nmc)": {"search": "PET-MAD relaxed 17 starts, of which 17 kept this phase, and r²SCAN+rVV10 refined 2.", "r²SCAN+rVV10": {"a_b_c_A": [5.3, 5.087, 5.117], "angles_deg": [89.3, 89.8, 90.0], "volume_per_cation_site_A3": 34.49, "by_element": {"La": {"coordination": 7.1, "bond_A": 2.42, "bader_charge_e": 2.15}, "Zr": {"coordination": 6.3, "bond_A": 2.143, "bader_charge_e": 2.69}, "O": {"coordination": 3.2, "bond_A": 2.152, "bader_charge_e": -1.35}}, "mean_stress_in_the_plane_GPa": 0.8, "rms_shift_from_the_pure_phase_A": 0.17, "share_of_Hf_and_Zr_with_eight_bonds_of_those_that_vacancies_allow": 0.95}, "r²SCAN": {"a_b_c_A": [5.317, 5.099, 5.132], "angles_deg": [89.3, 89.8, 90.0]}, "PBEsol": {"a_b_c_A": [5.284, 5.076, 5.103], "angles_deg": [89.3, 89.8, 90.0]}, "LDA": {"a_b_c_A": [5.239, 5.041, 5.058], "angles_deg": [89.4, 89.9, 90.0]}, "gap_eV": {"r²SCAN+rVV10": 4.38, "r²SCAN": 4.42, "PBEsol": 3.94, "LDA": 3.93, "HSE06": 5.51}, "last_filled_and_first_empty_levels'_shifts_from_the_polar_phase_eV": {"HSE06": [-0.06, 0.54]}, "lowest_sites_found": [{"what": "anion vacancy", "bonded_sites": ["La", "Zr", "Zr", "Zr"], "nearest_dopant_A": 2.1}]}, "best-oriented polar": {"search": "PET-MAD relaxed 18 starts, of which 18 kept this phase, and r²SCAN+rVV10 refined 2.", "r²SCAN+rVV10": {"a_b_c_A": [5.3, 5.087, 5.129], "angles_deg": [89.8, 89.9, 90.0], "volume_per_cation_site_A3": 34.57, "by_element": {"La": {"coordination": 6.6, "bond_A": 2.395, "bader_charge_e": 2.14}, "Zr": {"coordination": 6.6, "bond_A": 2.144, "bader_charge_e": 2.68}, "O": {"coordination": 3.3, "bond_A": 2.149, "bader_charge_e": -1.35}}, "mean_stress_in_the_plane_GPa": 0.0}, "r²SCAN": {"a_b_c_A": [5.317, 5.099, 5.144], "angles_deg": [89.7, 89.9, 90.0]}, "PBEsol": {"a_b_c_A": [5.284, 5.076, 5.117], "angles_deg": [89.7, 89.9, 90.0]}, "LDA": {"a_b_c_A": [5.239, 5.041, 5.077], "angles_deg": [89.8, 89.9, 90.0]}, "gap_eV": {"r²SCAN+rVV10": 3.84, "r²SCAN": 3.88, "PBEsol": 3.39, "LDA": 3.37, "HSE06": 4.9}, "last_filled_and_first_empty_levels'_shifts_from_the_polar_phase_eV": {"HSE06": [0.0, 0.0]}}, "non-polar orthorhombic (Pbcn)": {"not_found": "It wasn't found without stress, so it wasn't tried as a film."}}, "r²SCAN+rVV10_structure_of_the_polar_phase": {"cell_A": [[10.6, 0.0, 0.0], [0.0, 10.173, 0.0], [0.012, 0.04, 10.258]], "fractional_positions": {"La": "0.0069 0.9997 0.0068; 0.2465 0.4938 0.2495", "Zr": "0.0150 0.0091 0.4990; 0.9797 0.2476 0.2548; 0.9808 0.2434 0.7516; 0.0119 0.5111 0.9998; 0.0152 0.5101 0.5028; 0.9875 0.7400 0.2518; 0.9830 0.7377 0.7453; 0.2375 0.0157 0.2566; 0.2336 0.0049 0.7446; 0.2605 0.2328 0.9816; 0.2636 0.2390 0.5069; 0.2336 0.5095 0.7506; 0.2669 0.7430 0.9974; 0.2652 0.7448 0.5007; 0.5145 0.0081 0.0021; 0.5165 0.0061 0.5034; 0.5027 0.2369 0.2600; 0.4859 0.2421 0.7522; 0.5132 0.5113 0.9942; 0.5128 0.5127 0.4960; 0.4862 0.7484 0.2481; 0.4840 0.7420 0.7483; 0.7404 0.0084 0.2497; 0.7341 0.0077 0.7513; 0.7614 0.2466 0.0008; 0.7660 0.2425 0.5035; 0.7330 0.5146 0.2508; 0.7315 0.5088 0.7461; 0.7650 0.7374 0.9944; 0.7653 0.7442 0.4995", "O": "0.1465 0.1621 0.1339; 0.1151 0.1504 0.3780; 0.1317 0.1426 0.6244; 0.1236 0.1525 0.8661; 0.0514 0.4133 0.1813; 0.1740 0.4047 0.4525; 0.0627 0.4137 0.6918; 0.1890 0.4152 0.9506; 0.1273 0.6605 0.1194; 0.1154 0.6458 0.3793; 0.1355 0.6431 0.6248; 0.1146 0.6390 0.8711; 0.0744 0.9148 0.2134; 0.1906 0.9194 0.4419; 0.0656 0.9075 0.6787; 0.1923 0.9026 0.9156; 0.3869 0.1412 0.1263; 0.3717 0.1126 0.3770; 0.3866 0.1089 0.6255; 0.3674 0.0994 0.8732; 0.4144 0.3556 0.4070; 0.3138 0.3374 0.6854; 0.4272 0.3438 0.9272; 0.3920 0.6224 0.1176; 0.3730 0.6216 0.3792; 0.3821 0.6043 0.6255; 0.3655 0.6079 0.8725; 0.3244 0.8597 0.1686; 0.4325 0.8497 0.4239; 0.3212 0.8411 0.6751; 0.4396 0.8411 0.9254; 0.6368 0.1435 0.1289; 0.6205 0.1412 0.3818; 0.6358 0.1438 0.6296; 0.6095 0.1436 0.8800; 0.5401 0.4109 0.1738; 0.6706 0.4029 0.4209; 0.5636 0.4068 0.6715; 0.6761 0.4084 0.9237; 0.6352 0.6426 0.1244; 0.6156 0.6462 0.3740; 0.6316 0.6428 0.6220; 0.6163 0.6450 0.8717; 0.5716 0.9136 0.1797; 0.6834 0.9080 0.4260; 0.5678 0.9081 0.6770; 0.6833 0.9120 0.9308; 0.8759 0.1234 0.1368; 0.8654 0.1074 0.3808; 0.8851 0.1075 0.6262; 0.8534 0.1187 0.8702; 0.8034 0.3494 0.1789; 0.9255 0.3460 0.4303; 0.8155 0.3438 0.6767; 0.9334 0.3395 0.9338; 0.8812 0.6106 0.1233; 0.8637 0.6082 0.3729; 0.8812 0.6064 0.6229; 0.8620 0.5942 0.8723; 0.8283 0.8517 0.1663; 0.9328 0.8400 0.4321; 0.8144 0.8418 0.6754; 0.9237 0.8215 0.9138"}}, "run_times": ["one phase's search with PET-MAD, and its r²SCAN+rVV10 relaxations in our DFT code, 10 runs (95 atoms): 494 to 3,604 s each on 4 vCPUs (AMD EPYC).", "tighter r²SCAN+rVV10 relaxations of the phases in our DFT code, 6 runs (95 atoms): 58 to 108 s each on 8 vCPUs (AMD EPYC, AMD EPYC 9755, Intel Xeon 6975P-C).", "one phase's r²SCAN+rVV10 relaxations in our DFT code as a clamped film, with starts and steps from PET-MAD, 5 runs (95 atoms): 111 to 377 s each on 8 vCPUs (AMD EPYC, AMD EPYC 9755, Intel Xeon).", "r²SCAN+rVV10 single points in our DFT code, with a search for lower electronic states and Bader charges (95 atoms): 1,629 s on 8 vCPUs (AMD EPYC 9755).", "the phases, bands and saddle relaxed again in r²SCAN, in our DFT code, with steps from PET-MAD (95 atoms): 2,846 s on 8 vCPUs (Intel Xeon 6975P-C).", "tighter r²SCAN relaxations of the phases in our DFT code (95 atoms): 469 s on 8 vCPUs (AMD EPYC 9755).", "r²SCAN single points in our DFT code, with a search for lower electronic states (95 atoms): 735 s on 8 vCPUs (AMD EPYC 9755).", "the phases, bands and saddle relaxed again in PBEsol, in our DFT code, with steps from PET-MAD (95 atoms): 1,840 s on 8 vCPUs (AMD EPYC 9755).", "tighter PBEsol relaxations of the phases in our DFT code (95 atoms): 214 s on 8 vCPUs (AMD EPYC 9755).", "PBEsol single points in our DFT code, with a search for lower electronic states (95 atoms): 142 s on 8 vCPUs (AMD EPYC 9755).", "the phases, bands and saddle relaxed again in LDA, in our DFT code, with steps from PET-MAD (95 atoms): 1,086 s on 8 vCPUs (AMD EPYC 9755).", "tighter LDA relaxations of the phases in our DFT code (95 atoms): 195 s on 8 vCPUs (AMD EPYC 9755).", "LDA single points in our DFT code, with a search for lower electronic states (95 atoms): 130 s on 8 vCPUs (AMD EPYC 9755).", "HSE06 single points in our DFT code, with a search for lower electronic states, 3 runs (95 atoms): 13 to 64 s each on one H100."]}